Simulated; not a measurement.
{"series": "Responses to fields and strains: Al0.83Sc0.17N with n Lu on cation sites, in a cell of 48 formula units, stress-free", "what_changes": "the number n", "about": "These values are gathered from the members' own records, and the series may have further members that aren't given here. A pair of members is compared in the methods that have both. The methods disagree on it if two put it in opposite orders, each by more than any stated margin, and it's otherwise too close to tell if one is within that margin. Signs are counted likewise. A percentage is null where the mean size is within the margin. Agreement between methods doesn't show that they're right.", "quantities": [{"quantity": "the wurtzite phase's static permittivity along c", "methods_and_checks": ["DFT, for one domain at 0 K, from structures that the learned potential PET-MAD proposed. Each functional has its own relaxations. Against measurements, the static permittivity of stress-free cells in r²SCAN+rVV10 had errors of −35 to +15% (9 values) in AlN and its alloys."], "members": [{"member": "n = 0 (Al40Sc8N48)", "r²SCAN+rVV10": 10.92, "r²SCAN": 10.94, "PBEsol": 11.66, "LDA": 11.41, "HSE06": 10.86}, {"member": "n = 1 (Al39Sc8LuN48)", "r²SCAN+rVV10": 10.96, "r²SCAN": 10.98, "PBEsol": 11.71, "LDA": 11.47, "HSE06": 10.88}, {"member": "n = 2 (Al38Sc8Lu2N48)", "r²SCAN+rVV10": 11.13, "r²SCAN": 11.16, "PBEsol": 11.89, "LDA": 11.65, "HSE06": 11.06}, {"member": "n = 4 (Al36Sc8Lu4N48)", "r²SCAN+rVV10": 11.83, "r²SCAN": 11.85, "PBEsol": 12.64, "LDA": 12.4, "HSE06": 11.76}, {"member": "n = 6 (Al34Sc8Lu6N48)", "r²SCAN+rVV10": 12.34, "r²SCAN": 12.34, "PBEsol": 13.19, "LDA": 12.96, "HSE06": 12.26}, {"member": "n = 8 (Al32Sc8Lu8N48)", "r²SCAN+rVV10": 12.37, "r²SCAN": 12.38, "PBEsol": 13.23, "LDA": 13.0, "HSE06": 12.3}], "agreement": {"margin": 0.05, "all methods": {"on_each_member's_sign": {"agree": 6, "disagree": 0}, "on_each_pair's_order": {"agree": 13, "disagree": 0, "too_close_to_tell": 2}}, "r²SCAN against r²SCAN+rVV10": {"on_each_member's_sign": {"agree": 6, "disagree": 0}, "on_each_pair's_order": {"agree": 13, "disagree": 0, "too_close_to_tell": 2}, "mean_difference": 0.0167, "mean_absolute_difference_as_percent_of_the_mean_size": 0.1, "mean_absolute_difference_in_changes_between_members_as_percent_of_their_mean_size": 1.5}, "PBEsol against r²SCAN+rVV10": {"on_each_member's_sign": {"agree": 6, "disagree": 0}, "on_each_pair's_order": {"agree": 13, "disagree": 0, "too_close_to_tell": 2}, "mean_difference": 0.795, "mean_absolute_difference_as_percent_of_the_mean_size": 6.9, "mean_absolute_difference_in_changes_between_members_as_percent_of_their_mean_size": 7.9}, "LDA against r²SCAN+rVV10": {"on_each_member's_sign": {"agree": 6, "disagree": 0}, "on_each_pair's_order": {"agree": 13, "disagree": 0, "too_close_to_tell": 2}, "mean_difference": 0.557, "mean_absolute_difference_as_percent_of_the_mean_size": 4.8, "mean_absolute_difference_in_changes_between_members_as_percent_of_their_mean_size": 8.9}, "HSE06 against r²SCAN+rVV10": {"on_each_member's_sign": {"agree": 6, "disagree": 0}, "on_each_pair's_order": {"agree": 13, "disagree": 0, "too_close_to_tell": 2}, "mean_difference": -0.0717, "mean_absolute_difference_as_percent_of_the_mean_size": 0.6, "mean_absolute_difference_in_changes_between_members_as_percent_of_their_mean_size": 1.1}}}, {"quantity": "the wurtzite phase's e33, in C/m²", "methods_and_checks": ["DFT, for one domain at 0 K, from structures that the learned potential PET-MAD proposed. Each functional has its own relaxations. Against measurements, the constants e of stress-free cells in r²SCAN+rVV10 had errors of −13 to +24% (14 values) in AlN and its alloys."], "members": [{"member": "n = 0 (Al40Sc8N48)", "r²SCAN+rVV10": 1.99, "r²SCAN": 1.92, "PBEsol": 2.08, "LDA": 2.18, "HSE06": 2.01}, {"member": "n = 1 (Al39Sc8LuN48)", "r²SCAN+rVV10": 1.95, "r²SCAN": 1.88, "PBEsol": 2.04, "LDA": 2.14, "HSE06": 1.97}, {"member": "n = 2 (Al38Sc8Lu2N48)", "r²SCAN+rVV10": 1.98, "r²SCAN": 1.91, "PBEsol": 2.07, "LDA": 2.17, "HSE06": 1.99}, {"member": "n = 4 (Al36Sc8Lu4N48)", "r²SCAN+rVV10": 2.17, "r²SCAN": 2.1, "PBEsol": 2.28, "LDA": 2.39, "HSE06": 2.19}, {"member": "n = 6 (Al34Sc8Lu6N48)", "r²SCAN+rVV10": 2.3, "r²SCAN": 2.22, "PBEsol": 2.42, "LDA": 2.55, "HSE06": 2.31}, {"member": "n = 8 (Al32Sc8Lu8N48)", "r²SCAN+rVV10": 2.28, "r²SCAN": 2.2, "PBEsol": 2.4, "LDA": 2.52, "HSE06": 2.29}], "agreement": {"margin": 0.015, "all methods": {"on_each_member's_sign": {"agree": 6, "disagree": 0}, "on_each_pair's_order": {"agree": 14, "disagree": 0, "too_close_to_tell": 1}}, "r²SCAN against r²SCAN+rVV10": {"on_each_member's_sign": {"agree": 6, "disagree": 0}, "on_each_pair's_order": {"agree": 14, "disagree": 0, "too_close_to_tell": 1}, "mean_difference": -0.0733, "mean_absolute_difference_as_percent_of_the_mean_size": 3.5, "mean_absolute_difference_in_changes_between_members_as_percent_of_their_mean_size": 2.8}, "PBEsol against r²SCAN+rVV10": {"on_each_member's_sign": {"agree": 6, "disagree": 0}, "on_each_pair's_order": {"agree": 14, "disagree": 0, "too_close_to_tell": 1}, "mean_difference": 0.103, "mean_absolute_difference_as_percent_of_the_mean_size": 4.9, "mean_absolute_difference_in_changes_between_members_as_percent_of_their_mean_size": 9.2}, "LDA against r²SCAN+rVV10": {"on_each_member's_sign": {"agree": 6, "disagree": 0}, "on_each_pair's_order": {"agree": 14, "disagree": 0, "too_close_to_tell": 1}, "mean_difference": 0.213, "mean_absolute_difference_as_percent_of_the_mean_size": 10.1, "mean_absolute_difference_in_changes_between_members_as_percent_of_their_mean_size": 17.0}, "HSE06 against r²SCAN+rVV10": {"on_each_member's_sign": {"agree": 6, "disagree": 0}, "on_each_pair's_order": {"agree": 14, "disagree": 0, "too_close_to_tell": 1}, "mean_difference": 0.015, "mean_absolute_difference_as_percent_of_the_mean_size": 0.7, "mean_absolute_difference_in_changes_between_members_as_percent_of_their_mean_size": 3.2}}}, {"quantity": "the wurtzite phase's d33 with its plane clamped, in pm/V", "methods_and_checks": ["DFT, for one domain at 0 K, from structures that the learned potential PET-MAD proposed. Each functional has its own relaxations. Against measurements, the constants d of stress-free cells in r²SCAN+rVV10 had errors of −22 to +28% (9 values) in AlN and its alloys."], "members": [{"member": "n = 0 (Al40Sc8N48)", "r²SCAN+rVV10": 6.98, "r²SCAN": 6.71, "PBEsol": 7.99, "LDA": 8.1, "HSE06": 7.11}, {"member": "n = 1 (Al39Sc8LuN48)", "r²SCAN+rVV10": 6.96, "r²SCAN": 6.69, "PBEsol": 7.99, "LDA": 8.12, "HSE06": 7.09}, {"member": "n = 2 (Al38Sc8Lu2N48)", "r²SCAN+rVV10": 7.23, "r²SCAN": 6.94, "PBEsol": 8.33, "LDA": 8.46, "HSE06": 7.37}, {"member": "n = 4 (Al36Sc8Lu4N48)", "r²SCAN+rVV10": 8.69, "r²SCAN": 8.34, "PBEsol": 10.08, "LDA": 10.25, "HSE06": 8.85}, {"member": "n = 6 (Al34Sc8Lu6N48)", "r²SCAN+rVV10": 10.04, "r²SCAN": 9.56, "PBEsol": 11.7, "LDA": 11.96, "HSE06": 10.17}, {"member": "n = 8 (Al32Sc8Lu8N48)", "r²SCAN+rVV10": 10.22, "r²SCAN": 9.77, "PBEsol": 11.94, "LDA": 12.18, "HSE06": 10.37}], "agreement": {"margin": 0.05, "all methods": {"on_each_member's_sign": {"agree": 6, "disagree": 0}, "on_each_pair's_order": {"agree": 14, "disagree": 0, "too_close_to_tell": 1}}, "r²SCAN against r²SCAN+rVV10": {"on_each_member's_sign": {"agree": 6, "disagree": 0}, "on_each_pair's_order": {"agree": 14, "disagree": 0, "too_close_to_tell": 1}, "mean_difference": -0.352, "mean_absolute_difference_as_percent_of_the_mean_size": 4.2, "mean_absolute_difference_in_changes_between_members_as_percent_of_their_mean_size": 6.1}, "PBEsol against r²SCAN+rVV10": {"on_each_member's_sign": {"agree": 6, "disagree": 0}, "on_each_pair's_order": {"agree": 14, "disagree": 0, "too_close_to_tell": 1}, "mean_difference": 1.32, "mean_absolute_difference_as_percent_of_the_mean_size": 15.8, "mean_absolute_difference_in_changes_between_members_as_percent_of_their_mean_size": 21.3}, "LDA against r²SCAN+rVV10": {"on_each_member's_sign": {"agree": 6, "disagree": 0}, "on_each_pair's_order": {"agree": 14, "disagree": 0, "too_close_to_tell": 1}, "mean_difference": 1.49, "mean_absolute_difference_as_percent_of_the_mean_size": 17.9, "mean_absolute_difference_in_changes_between_members_as_percent_of_their_mean_size": 25.3}, "HSE06 against r²SCAN+rVV10": {"on_each_member's_sign": {"agree": 6, "disagree": 0}, "on_each_pair's_order": {"agree": 14, "disagree": 0, "too_close_to_tell": 1}, "mean_difference": 0.14, "mean_absolute_difference_as_percent_of_the_mean_size": 1.7, "mean_absolute_difference_in_changes_between_members_as_percent_of_their_mean_size": 0.8}}}, {"quantity": "the wurtzite phase's thickness coupling kt², in %", "methods_and_checks": ["DFT, for one domain at 0 K, from structures that the learned potential PET-MAD proposed. Each functional has its own relaxations. Against measurements, the coupling of stress-free cells in r²SCAN+rVV10 had errors of −4 to +94% (7 values) in AlN and its alloys."], "members": [{"member": "n = 0 (Al40Sc8N48)", "r²SCAN+rVV10": 12.6, "r²SCAN": 11.8, "PBEsol": 13.8, "LDA": 14.9, "HSE06": 12.9}, {"member": "n = 1 (Al39Sc8LuN48)", "r²SCAN+rVV10": 12.3, "r²SCAN": 11.5, "PBEsol": 13.6, "LDA": 14.6, "HSE06": 12.6}, {"member": "n = 2 (Al38Sc8Lu2N48)", "r²SCAN+rVV10": 12.7, "r²SCAN": 11.8, "PBEsol": 14.1, "LDA": 15.1, "HSE06": 13.1}, {"member": "n = 4 (Al36Sc8Lu4N48)", "r²SCAN+rVV10": 15.3, "r²SCAN": 14.3, "PBEsol": 17.0, "LDA": 18.3, "HSE06": 15.7}, {"member": "n = 6 (Al34Sc8Lu6N48)", "r²SCAN+rVV10": 17.5, "r²SCAN": 16.2, "PBEsol": 19.5, "LDA": 21.0, "HSE06": 17.8}, {"member": "n = 8 (Al32Sc8Lu8N48)", "r²SCAN+rVV10": 17.5, "r²SCAN": 16.4, "PBEsol": 19.6, "LDA": 21.0, "HSE06": 17.9}], "agreement": {"margin": 0.15, "all methods": {"on_each_member's_sign": {"agree": 6, "disagree": 0}, "on_each_pair's_order": {"agree": 13, "disagree": 0, "too_close_to_tell": 2}}, "r²SCAN against r²SCAN+rVV10": {"on_each_member's_sign": {"agree": 6, "disagree": 0}, "on_each_pair's_order": {"agree": 13, "disagree": 0, "too_close_to_tell": 2}, "mean_difference": -0.983, "mean_absolute_difference_as_percent_of_the_mean_size": 6.7, "mean_absolute_difference_in_changes_between_members_as_percent_of_their_mean_size": 8.1}, "PBEsol against r²SCAN+rVV10": {"on_each_member's_sign": {"agree": 6, "disagree": 0}, "on_each_pair's_order": {"agree": 13, "disagree": 0, "too_close_to_tell": 2}, "mean_difference": 1.62, "mean_absolute_difference_as_percent_of_the_mean_size": 11.0, "mean_absolute_difference_in_changes_between_members_as_percent_of_their_mean_size": 15.9}, "LDA against r²SCAN+rVV10": {"on_each_member's_sign": {"agree": 6, "disagree": 0}, "on_each_pair's_order": {"agree": 13, "disagree": 0, "too_close_to_tell": 2}, "mean_difference": 2.83, "mean_absolute_difference_as_percent_of_the_mean_size": 19.3, "mean_absolute_difference_in_changes_between_members_as_percent_of_their_mean_size": 23.6}, "HSE06 against r²SCAN+rVV10": {"on_each_member's_sign": {"agree": 6, "disagree": 0}, "on_each_pair's_order": {"agree": 13, "disagree": 0, "too_close_to_tell": 2}, "mean_difference": 0.35, "mean_absolute_difference_as_percent_of_the_mean_size": 2.4, "mean_absolute_difference_in_changes_between_members_as_percent_of_their_mean_size": 2.1}}}, {"quantity": "the wurtzite phase's C33, in GPa", "methods_and_checks": ["DFT, for one domain at 0 K, from structures that the learned potential PET-MAD proposed. Each functional has its own relaxations. Against measurements, the stiffness of stress-free cells in r²SCAN+rVV10 had errors of −16 to +14% (19 values) in AlN and its alloys."], "members": [{"member": "n = 0 (Al40Sc8N48)", "r²SCAN+rVV10": 285.0, "r²SCAN": 287.0, "PBEsol": 260.0, "LDA": 269.0, "HSE06": 283.0}, {"member": "n = 1 (Al39Sc8LuN48)", "r²SCAN+rVV10": 280.0, "r²SCAN": 281.0, "PBEsol": 255.0, "LDA": 264.0, "HSE06": 278.0}, {"member": "n = 2 (Al38Sc8Lu2N48)", "r²SCAN+rVV10": 274.0, "r²SCAN": 275.0, "PBEsol": 249.0, "LDA": 257.0, "HSE06": 271.0}, {"member": "n = 4 (Al36Sc8Lu4N48)", "r²SCAN+rVV10": 250.0, "r²SCAN": 251.0, "PBEsol": 226.0, "LDA": 233.0, "HSE06": 247.0}, {"member": "n = 6 (Al34Sc8Lu6N48)", "r²SCAN+rVV10": 229.0, "r²SCAN": 232.0, "PBEsol": 207.0, "LDA": 213.0, "HSE06": 227.0}, {"member": "n = 8 (Al32Sc8Lu8N48)", "r²SCAN+rVV10": 223.0, "r²SCAN": 225.0, "PBEsol": 201.0, "LDA": 207.0, "HSE06": 221.0}], "agreement": {"margin": 1.5, "all methods": {"on_each_member's_sign": {"agree": 6, "disagree": 0}, "on_each_pair's_order": {"agree": 15, "disagree": 0}}, "r²SCAN against r²SCAN+rVV10": {"on_each_member's_sign": {"agree": 6, "disagree": 0}, "on_each_pair's_order": {"agree": 15, "disagree": 0}, "mean_difference": 1.67, "mean_absolute_difference_as_percent_of_the_mean_size": 0.6, "mean_absolute_difference_in_changes_between_members_as_percent_of_their_mean_size": 2.9}, "PBEsol against r²SCAN+rVV10": {"on_each_member's_sign": {"agree": 6, "disagree": 0}, "on_each_pair's_order": {"agree": 15, "disagree": 0}, "mean_difference": -23.8, "mean_absolute_difference_as_percent_of_the_mean_size": 9.3, "mean_absolute_difference_in_changes_between_members_as_percent_of_their_mean_size": 5.1}, "LDA against r²SCAN+rVV10": {"on_each_member's_sign": {"agree": 6, "disagree": 0}, "on_each_pair's_order": {"agree": 15, "disagree": 0}, "mean_difference": -16.3, "mean_absolute_difference_as_percent_of_the_mean_size": 6.4, "mean_absolute_difference_in_changes_between_members_as_percent_of_their_mean_size": 1.6}, "HSE06 against r²SCAN+rVV10": {"on_each_member's_sign": {"agree": 6, "disagree": 0}, "on_each_pair's_order": {"agree": 15, "disagree": 0}, "mean_difference": -2.33, "mean_absolute_difference_as_percent_of_the_mean_size": 0.9, "mean_absolute_difference_in_changes_between_members_as_percent_of_their_mean_size": 1.6}}}]}